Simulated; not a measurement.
{"formula": "Ba2SiSe2S2", "space_group": "P2_1/m", "property": "electronic permittivity and Born charges", "method": {"name": "HSE06 perturbation theory, with the ions held, on the structure from r²SCAN+rVV10", "program": "dft", "known_error": "In our tests of HSE06 on 19 crystals without moments, the electronic permittivity was typically 2% from the measured one, and at worst 35% too low."}, "notes": ["The indices and the reflectance, at normal incidence, hold well below the gap and above the vibrations, and the polarisability is by Clausius and Mossotti's relation. A single permittivity is a mean over directions, and the single index and the reflectance follow from the mean electronic permittivity. The principal indices are listed lowest first, and the birefringence is their spread.", "Tensors have x along a and y in the plane of a and b, and a Born tensor is that of the atom at its site's listed position, with a row for each direction of the field. An element's sites are numbered in the structure's order.", "The structure's stability wasn't tested in HSE06.", "The remaining notes are on the crystal's structure and ground state.", "The gap in r²SCAN+rVV10 is typically 20 to 30% too narrow, by our tests."], "caution": "Some of these results are doubtful; see the notes after them.", "structure": {"cell": {"a": 6.851, "b": 6.801, "c": 9.001, "beta": 108.96}, "sites": [["Ba", "2e", 0.208, 0.25, 0.0418], ["Ba", "2e", 0.2745, 0.25, 0.5724], ["Si", "2e", 0.8013, 0.25, 0.2127], ["Se", "2e", 0.5938, 0.25, 0.3654], ["Se", "2e", 0.6426, 0.25, 0.9467], ["S", "4f", 0.0025, 0.502, 0.7304]], "relaxed_in": "r²SCAN+rVV10", "starting_structure": "a calculated one from the Open Quantum Materials Database"}, "values": {"electronic_permittivity": 4.72, "refractive_index": 2.17, "principal_refractive_indices": [2.154, 2.16, 2.201], "birefringence": 0.047, "reflectance_below_the_gap": 0.136, "electronic_polarisability_Å3_per_formula_unit": 26.2, "electronic_permittivity_tensor": [[4.71, 0, -0.1], [0, 4.66, 0], [-0.1, 0, 4.78]], "born_charges_e": [{"site": "Ba1", "mean": 2.52, "tensor": [[2.8, 0, -0.21], [0, 2.56, 0], [-0.04, 0, 2.2]]}, {"site": "Ba2", "mean": 2.85, "tensor": [[2.53, 0, 0.09], [0, 2.76, 0], [-0.12, 0, 3.26]]}, {"site": "Si", "mean": 2.41, "tensor": [[2.44, 0, -0.23], [0, 2.2, 0], [-0.21, 0, 2.59]]}, {"site": "Se1", "mean": -1.99, "tensor": [[-2.42, 0, 0.65], [0, -1.62, 0], [0.71, 0, -1.95]]}, {"site": "Se2", "mean": -1.92, "tensor": [[-1.74, 0, -0.25], [0, -1.57, 0], [-0.35, 0, -2.45]]}, {"site": "S", "mean": -1.93, "tensor": [[-1.81, -0.14, -0.03], [-0.09, -2.17, -0.1], [0, -0.06, -1.83]]}]}, "ground_state": {"method": "r²SCAN+rVV10", "program": "dft", "energy_above_hull_meV_per_atom": 0, "magnetic_order": "none"}, "notes_on_the_results": {"notes": ["Those differ slightly, which adds to the error of any difference between the runs, and can by itself fail a check.", "The field's first k-mesh was too coarse, so HSE06's response is from a finer one."]}, "run_times": {"this_property": ["HSE06 single point (14 atoms, 12 k-points): 14 s on 16 vCPUs (AMD EPYC).", "HSE06 DFPT permittivity and Born charges with their ground state (14 atoms, 12 k-points): 24 min on 16 vCPUs (Intel Xeon).", "r²SCAN DFPT permittivity and Born charges with their ground state (14 atoms, 12 k-points): 54 s on 16 vCPUs (AMD EPYC).", "r²SCAN DFPT permittivity and Born charges with their ground state (14 atoms, 24 k-points, further k-points of its own for the field's response): 25 s on 16 vCPUs (AMD EPYC).", "HSE06 DFPT permittivity and Born charges with their ground state (14 atoms, 24 k-points, further k-points of its own for the field's response): 1.7 min on 32 vCPUs (AMD EPYC).", "Together these used 7.6 vCPU-hours."]}}